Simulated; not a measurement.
{"formula": "MgFeAl9", "space_group": "P6_3/mmc", "property": "magnetic ground state among collinear orders", "method": {"name": "r²SCAN", "program": "dft", "known_error": "On metals of V to Ni other than oxides and halides in our tests, it told rightly whether a magnet has a net moment or is an antiferromagnet in 82 of 96, made strong magnets' net moments 14% too large on average, and gave moments to 13 of 22 that have no magnetic order. Its competing phases and elements may have used any of our builds. Put on one zero, their energies agreed within 0.13 meV per atom in nine of ten, but about one magnetic run in fifty ended in another state."}, "notes": ["The moments are spins alone, and a site's is that within a sphere whose radius is about 0.4 of its atom's shortest bond.", "r²SCAN puts the magnetic metals Cr, Fe and Co too low in energy beside many of their compounds, so one that has been made can seem unstable, most of all where that element is among its competing phases.", "Plain r²SCAN's moments in the antiferromagnetic metals that we tested were about right where the measured ones are large, but 1 to 2 μB too high where those are about 2 μB or less. Plain r²SCAN also gives moments, small or large, to many metals that have no magnetic order."], "caution": "Some of these results are doubtful; see the notes after them.", "structure": {"cell": {"a": 7.409, "c": 7.943}, "sites": [["Mg", "2b", 0, 0, 0.25], ["Fe", "2c", "1/3", "2/3", 0.25], ["Al", "6h", 0.5267, 0.0534, 0.25], ["Al", "12k", 0.2061, 0.4122, 0.0293]], "relaxed_in": "r²SCAN", "starting_structure": "a guess, made by putting other elements into a known structure and scaling its cell"}, "values": {"magnetic_order": "antiferromagnetic", "kind_of_order_is_decided_in_this_method": true, "net_moment_μB_per_formula_unit": 0.0, "site_moments_μB": {"Fe": [0.72, -0.72]}}, "ground_state": {"method": "r²SCAN", "program": "dft", "energy_above_hull_meV_per_atom": 90}, "notes_on_the_results": {"notes": ["In a separate calculation of its elastic constants at 0 K, a strain lowered the structure's energy, so it came out mechanically unstable. These values are for it undistorted.", "Spins are opposed in all of the Fe–Fe pairs at 5.84 Å and in none at 7.41 Å. The spins form alternating (001) layers, 4.0 Å apart.", "This is the lowest state found from five collinear starts. With the two compared states relaxed and with the full k-points, this state lies 6.2 meV per Fe below the state without moments."]}}